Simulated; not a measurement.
{"formula": "Ce(C5H3O2N2)(C2O4)·2H2O", "space_group": "P-1", "property": "a calculation that gave no result", "of": {"calculation": "small strains"}, "method": {"name": "small strains, for the crystal as relaxed in r²SCAN+rVV10", "program": "The DFT code for the ground state"}, "notes": ["The remaining notes are on the crystal's structure and ground state.", "r²SCAN leaves the 4f electron of trivalent Ce at the Fermi level, which can make an insulator a metal. A partly filled 4f shell has several states in r²SCAN, and a calculation can end in one that is up to 0.1 eV per atom above the lowest.", "Beside the open 4f shell of trivalent Ce, Eu or Yb, the gap in r²SCAN+rVV10 usually opens at the 4f levels, and was 4 to 8 times too narrow in our tests on five oxides.", "r²SCAN+rVV10 can choose the wrong magnetic order, or give one to a crystal that really has none."], "caution": "The crystal's structure or ground state is in some doubt; see the notes after the results.", "structure": {"cell": {"a": 7.821, "b": 8.589, "c": 8.662, "alpha": 115.48, "beta": 100.12, "gamma": 97.42}, "sites": [["Ce", "2i", 0.1641, 0.4202, 0.1755], ["C", "2i", 0.0719, 0.9953, 0.0715], ["C", "2i", 0.1096, 0.345, 0.7503], ["C", "2i", 0.2272, 0.221, 0.7462], ["C", "2i", 0.243, 0.0892, 0.5887], ["C", "2i", 0.4185, 0.1305, 0.9023], ["C", "2i", 0.4337, -0.0024, 0.7445], ["C", "2i", 0.4404, 0.5251, 0.5652], ["O", "2i", 0.0089, 0.3251, 0.6116], ["O", "2i", 0.0554, 0.8504, 0.0775], ["O", "2i", 0.0791, 0.7054, 0.7162], ["O", "2i", 0.1135, 0.467, 0.9026], ["O", "2i", 0.1927, 0.1318, 0.1708], ["O", "2i", 0.2832, 0.5268, 0.5019], ["O", "2i", 0.2978, 0.7279, 0.2512], ["O", "2i", 0.4922, 0.4392, 0.2784], ["N", "2i", 0.3121, 0.2395, 0.9037], ["N", "2i", 0.3441, 0.9756, 0.5881], ["H", "2i", 0.0236, 0.7184, 0.6135], ["H", "2i", 0.1608, 0.6315, 0.667], ["H", "2i", 0.1722, 0.0745, 0.4617], ["H", "2i", 0.226, 0.7768, 0.1864], ["H", "2i", 0.3233, 0.8156, 0.3794], ["H", "2i", 0.4931, 0.1509, 0.0299], ["H", "2i", 0.4782, 0.0902, 0.2554]], "relaxed_in": "r²SCAN+rVV10", "starting_structure": "a measured one from the Crystallography Open Database"}, "ground_state": {"method": "r²SCAN+rVV10", "program": "dft", "energy_above_hull_meV_per_atom": 148, "magnetic_order": "ferromagnetic", "kind_of_order_is_decided_in_this_method": false}, "notes_on_the_results": {"notes": ["A strained cell's electrons did not reach self-consistency.", "The remaining notes are on the crystal's structure and ground state.", "Its volume ends 5% smaller than in the measured structure from which it began. The calculation leaves out thermal and zero-point expansion.", "The magnetic order is undecided, since the lowest states are too close to rank with confidence.", "The magnetic order is in doubt, since the runs that ranked the orders may have filled the orbitals differently."]}, "run_times": {"this_calculation": ["r²SCAN+rVV10 relaxation in a fixed cell for the elastic constants, with its SCF unconverged, 9 runs (50 atoms, 6×6×6 k-mesh, spin-polarised): 15 to 33 min each on 16 vCPUs (AMD EPYC), summing to 3.3 h.", "r²SCAN+rVV10 relaxation in a fixed cell for the elastic constants, 2 runs (50 atoms, 6×6×6 k-mesh, spin-polarised): 39 min (10 steps) and 47 min (8 steps) on 16 vCPUs (AMD EPYC).", "Together these used 76 vCPU-hours."]}}